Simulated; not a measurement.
{"material": "amorphous As₄₃Se₅₇", "family": "infrared chalcogenide glasses", "design": {"base": "As", "second": "Se", "second_percent": 57, "third": null, "third_percent": 0, "fourth": null, "fourth_percent": 0}, "nominal_atomic_percent": {"As": 43.0, "Se": 57.0}, "method": "One cell of this glass, which learned potentials quenched from the melt and DFT then relaxed. One cell's values scatter about the glass's. The melts were cooled under a load, which was chosen to bring six trial glasses near their measured densities. So fast a quench leaves more disorder than a real glass has, and the composition may really crystallise or unmix. The cells were relaxed in r²SCAN+rVV10 at one k-point, without spin, first by VASP and then more tightly by our DFT code, which moved this cell's atoms by up to 0.82 Å. The density, the neighbours, the spectrum and HSE06's levels are our DFT code's, of the cells as it left them. The moduli, the formation energy and any dielectric constant are VASP's, of the cells as VASP had left them. A cell counts as relaxed if no force is over 0.15 eV/Å. A learned potential proposes how the ions follow a strain or a field, and directions in which it slides are pinned. That can leave one cell's modulus a fifth too high. The moduli are Voigt's averages, an upper bound. Neighbours are counted within 0.4 Å of the sum of their covalent radii but not across four-membered rings, and their means are over the atoms. The mean bond length averages each kind of bond's median. The formation energy is from the elements' crystals and molecules, whose runs had their own cutoff and k-meshes, with no correction. The electrons' responses are plain r²SCAN's. The spectrum is our DFT code's, of independent electrons on a 2×2×2 mesh, with the empty bands raised by HSE06's shift. Tauc's line is fitted where α is 100,000 to 400,000 per cm. The index is at 1550 nm, from that spectrum alone. The index leaves out the defects' absorption, below the Tauc gap or under 0.25 eV in r²SCAN. From that cut up to the foot of the range of Tauc's fit, or to 0.2 eV above the cut if that is higher, ε₂ is capped by a curve of Tauc's form, (1 − cut/E)², which is scaled to meet the spectrum there, so that ε₂ falls to zero with no step. That shape is a choice. The cut, and the share of ε₂ that the cap keeps, are the whole glass's. A nearly gapless cell's index can be a fifth from the others'. In plain r²SCAN this cell's gap is 1.20 eV at Γ, but 1.11 eV on the spectrum's mesh, so a gap at Γ overstates its band gap.", "check_against_measurements": {"summary": "Against measurements on chalcogenide films and glasses, this method's mean error, and its root-mean-square error in a change, were: density 3% low and 4% (32 cases, and 1 with no value); Young's modulus 14% low and 20% (32 cases); index 7% high and 11% (18 cases); dielectric constant κ 4% high and 24% (8 cases, and 2 with no value); Tauc gap 22% low and 29% (27 cases). Over amorphous materials of all sorts, they were 1% high and 2% for 50 bond lengths, and 1% high and 13% for 53 coordination numbers. Between like materials the Tauc gap did no better than predicting no change. There were too few cases to judge dielectric constant κ. No formation energy or thermal conductivity was compared. The check didn't have the cap on the spectrum, or our DFT code's relaxation, spectra and levels, so the errors with those are untested.", "properties": {"density": {"bar": "met", "least_change_taken_as_resolved": "10%"}, "Young's modulus": {"bar": "missed, with an error in a change of 20%, against a bar of 13% and 44% for predicting no change", "least_change_taken_as_resolved": "22%"}, "refractive index": {"bar": "missed, with an error in a change of 11%, against a bar of 3.5% and 22% for predicting no change", "least_change_taken_as_resolved": "13%"}, "mean bond length": {"bar": "missed, with an error in a change of 2.7% among films, against a bar of 2% and 22% for predicting no change", "least_change_taken_as_resolved": "4%"}, "mean coordination number": {"bar": "missed, with an error in a change of 13% (15% among films), against a bar of 10% and 69% for predicting no change", "least_change_taken_as_resolved": "17%"}}, "failed": {"Tauc gap, between like materials": "an error in a change of 29%, against a bar of 9% and 24% for predicting no change"}}, "atoms_in_the_cell": {"As": 44, "Se": 58}, "density_g_per_cm3": 4.435, "youngs_modulus_gpa": null, "mean_coordination": 2.431, "mean_bond_length_angstrom": 2.429, "formation_energy_ev_per_atom": -0.038, "static_dielectric_constant": 12.3, "refractive_index": 2.878, "tauc_gap_ev": 1.631, "bulk_modulus_gpa": null, "shear_modulus_gpa": null, "electronic_dielectric_constant": 8.043, "hse06_gap_between_levels_at_gamma_ev": 1.598, "failures": [], "structure_from_the_learned_potential": {"cubic_cell_side_angstrom": 14.301, "positions_angstrom": {"As": [[5.942, 13.895, 0.79], [0.366, 2.097, 13.397], [4.764, 7.442, 7.856], [2.719, 3.213, 1.768], [8.18, 7.88, 0.285], [12.508, 3.294, 10.289], [13.932, 5.453, 12.8], [3.681, 11.73, 8.37], [3.978, 2.932, 9.302], [1.199, 11.562, 8.433], [9.71, 6.714, 4.502], [6.895, 13.809, 5.714], [12.584, 13.487, 3.826], [9.211, 13.307, 6.5], [0.004, 9.574, 13.298], [11.09, 9.419, 7.473], [9.971, 2.003, 7.975], [3.463, 11.978, 13.469], [2.524, 0.226, 6.546], [7.677, 9.103, 7.696], [1.437, 6.827, 7.415], [0.397, 10.681, 4.436], [8.783, 12.38, 3.111], [6.657, 2.694, 12.693], [11.721, 12.937, 0.103], [1.662, 0.606, 4.166], [10.951, 9.159, 13.772], [9.669, 11.168, 9.929], [6.138, 5.172, 3.217], [7.422, 9.307, 2.173], [6.604, 5.643, 9.971], [12.993, 7.719, 5.315], [8.743, 0.233, 12.725], [14.05, 3.597, 8.388], [4.894, 2.817, 6.091], [1.159, 9.015, 2.715], [11.726, 6.343, 1.238], [4.417, 8.9, 1.449], [11.483, 5.968, 7.78], [5.361, 0.642, 2.974], [6.187, 7.402, 13.198], [3.261, 6.694, 1.273], [13.909, 13.345, 11.352], [5.835, 13.59, 10.853]], "Se": [[0.103, 12.349, 2.734], [1.891, 1.176, 0.823], [11.141, 0.359, 12.813], [9.917, 4.695, 1.389], [5.037, 5.613, 0.046], [1.148, 11.555, 10.862], [14.293, 8.702, 7.071], [8.666, 0.032, 8.608], [3.058, 3.89, 7.236], [7.446, 1.174, 4.041], [10.37, 1.009, 5.795], [5.134, 2.732, 1.774], [4.448, 4.855, 10.699], [5.528, 9.314, 6.526], [12.271, 9.977, 11.964], [3.54, 12.412, 6.054], [1.048, 1.009, 11.341], [9.646, 10.161, 2.555], [8.461, 2.098, 11.161], [0.986, 7.41, 12.558], [6.081, 2.505, 8.207], [5.515, 11.621, 12.234], [0.429, 6.989, 3.83], [9.845, 4.441, 3.719], [5.968, 7.97, 9.893], [4.892, 1.102, 12.147], [2.269, 2.946, 4.147], [14.081, 12.995, 13.744], [2.734, 8.202, 8.879], [4.206, 12.335, 1.409], [8.629, 9.565, 12.922], [6.296, 4.749, 5.589], [8.043, 1.739, 0.182], [7.861, 12.418, 0.888], [9.248, 9.736, 5.94], [0.292, 5.764, 9.257], [1.642, 4.03, 12.731], [3.834, 13.823, 9.522], [11.463, 11.649, 8.367], [7.716, 5.889, 12.1], [13.249, 9.171, 1.05], [11.739, 1.208, 9.368], [12.446, 4.076, 6.651], [11.768, 0.315, 1.843], [13.734, 5.057, 0.867], [9.266, 5.811, 6.707], [10.772, 4.909, 9.839], [13.693, 1.162, 4.681], [3.055, 9.626, 13.873], [12.409, 9.874, 4.436], [3.481, 9.617, 3.501], [7.553, 11.314, 8.688], [0.528, 13.768, 7.709], [7.355, 7.46, 3.919], [9.987, 8.779, 9.593], [3.934, 6.005, 3.512], [11.18, 6.773, 13.249], [6.712, 11.881, 4.264]]}}, "structure_relaxed_by_dft": {"cubic_cell_side_angstrom": 14.34, "positions_angstrom": {"As": [[6.084, 13.938, 0.828], [0.413, 2.074, 13.476], [4.591, 7.597, 8.052], [2.817, 3.156, 1.736], [8.216, 7.98, 0.269], [12.356, 3.396, 10.396], [13.963, 5.478, 12.737], [3.773, 11.709, 8.45], [3.982, 2.934, 9.367], [1.251, 11.789, 8.48], [9.639, 6.62, 4.365], [6.872, 13.852, 5.753], [12.997, 13.104, 3.726], [9.161, 13.23, 6.55], [14.337, 9.604, 13.301], [11.112, 9.42, 7.624], [10.054, 1.884, 7.921], [3.603, 12.116, 13.517], [2.863, 0.237, 6.573], [7.625, 9.128, 7.769], [1.312, 6.939, 7.68], [0.897, 10.256, 4.03], [8.825, 12.304, 3.288], [6.783, 2.719, 12.771], [11.803, 12.999, 0.121], [1.841, 0.494, 4.231], [10.919, 9.149, 13.58], [9.595, 11.282, 9.949], [6.062, 5.345, 3.275], [7.37, 9.376, 2.138], [6.536, 5.781, 9.977], [12.777, 7.891, 5.342], [8.952, 0.283, 12.788], [14.067, 3.92, 8.664], [4.943, 2.903, 6.113], [0.737, 8.448, 2.317], [11.583, 6.337, 1.037], [4.278, 9.04, 1.48], [11.353, 5.956, 7.689], [5.454, 0.659, 3.0], [6.217, 7.393, 13.266], [3.223, 6.762, 1.211], [13.9, 13.317, 11.433], [6.0, 13.643, 10.912]], "Se": [[0.612, 12.213, 2.618], [2.095, 1.132, 0.693], [11.317, 0.553, 13.047], [9.754, 4.734, 1.12], [5.15, 5.643, 0.179], [1.206, 11.632, 10.906], [0.094, 8.788, 6.867], [8.717, 14.313, 8.665], [2.962, 3.681, 7.256], [7.542, 1.143, 4.083], [10.506, 0.8, 5.82], [5.236, 2.767, 1.82], [4.39, 4.945, 10.678], [5.485, 9.295, 6.565], [12.379, 9.97, 11.878], [3.577, 12.327, 6.109], [0.933, 1.019, 11.381], [9.618, 10.078, 2.69], [8.621, 2.165, 11.273], [1.026, 7.439, 12.75], [6.093, 2.62, 8.253], [5.668, 11.698, 12.315], [14.086, 6.741, 3.676], [9.642, 4.401, 3.449], [5.86, 8.091, 10.043], [5.027, 1.127, 12.175], [2.266, 2.876, 4.084], [14.159, 12.926, 13.795], [2.583, 8.493, 8.998], [4.367, 12.336, 1.437], [8.643, 9.671, 12.927], [6.104, 4.997, 5.686], [8.108, 1.714, 0.217], [8.019, 12.495, 1.009], [9.27, 9.589, 6.047], [14.206, 6.174, 9.465], [1.621, 4.025, 12.722], [3.988, 13.816, 9.583], [11.402, 11.717, 8.395], [7.724, 5.939, 12.064], [13.172, 9.296, 1.081], [11.848, 1.267, 9.388], [12.619, 4.153, 6.749], [12.129, 0.166, 1.957], [13.585, 5.009, 0.734], [9.249, 5.522, 6.488], [10.577, 4.875, 9.754], [13.899, 0.724, 4.855], [3.058, 9.781, 13.867], [12.477, 10.084, 4.544], [3.39, 9.832, 3.543], [7.504, 11.401, 8.666], [0.941, 14.15, 8.023], [7.294, 7.564, 3.922], [9.897, 8.865, 9.687], [3.831, 6.156, 3.501], [11.162, 6.768, 13.053], [6.682, 11.898, 4.326]]}}, "structure_as_vasp_had_left_it": {"cubic_cell_side_angstrom": 14.317, "positions_angstrom": {"As": [[5.977, 13.931, 0.777], [0.411, 2.085, 13.412], [4.673, 7.544, 7.981], [2.78, 3.201, 1.719], [8.253, 7.911, 0.345], [12.601, 3.242, 10.268], [13.94, 5.445, 12.777], [3.714, 11.732, 8.356], [3.962, 3.033, 9.335], [1.173, 11.571, 8.476], [9.702, 6.646, 4.458], [6.843, 13.858, 5.718], [12.72, 13.374, 3.925], [9.15, 13.271, 6.485], [0.044, 9.575, 13.238], [11.009, 9.374, 7.637], [9.994, 1.937, 7.951], [3.506, 12.067, 13.476], [2.552, 0.239, 6.599], [7.578, 9.15, 7.714], [1.415, 6.876, 7.378], [0.503, 10.417, 4.344], [8.734, 12.369, 3.223], [6.763, 2.753, 12.701], [11.772, 12.944, 0.174], [1.692, 0.604, 4.205], [10.97, 9.192, 13.723], [9.523, 11.255, 9.962], [6.16, 5.238, 3.188], [7.388, 9.301, 2.225], [6.59, 5.808, 9.954], [12.779, 7.747, 5.359], [8.884, 0.266, 12.755], [14.119, 3.49, 8.286], [4.948, 2.843, 6.103], [1.04, 8.681, 2.616], [11.744, 6.371, 1.202], [4.397, 9.025, 1.383], [11.508, 5.911, 7.743], [5.382, 0.67, 2.96], [6.275, 7.394, 13.253], [3.291, 6.758, 1.211], [13.919, 13.283, 11.439], [5.863, 13.681, 10.835]], "Se": [[0.263, 12.288, 2.819], [1.994, 1.152, 0.766], [11.263, 0.476, 13.021], [9.946, 4.712, 1.288], [5.086, 5.607, 0.045], [1.225, 11.571, 10.912], [14.177, 8.653, 7.13], [8.659, 14.311, 8.616], [3.069, 3.87, 7.202], [7.494, 1.141, 4.002], [10.392, 0.94, 5.781], [5.208, 2.783, 1.774], [4.442, 4.994, 10.673], [5.44, 9.316, 6.508], [12.295, 10.032, 11.932], [3.515, 12.426, 6.044], [1.019, 0.974, 11.363], [9.6, 10.156, 2.656], [8.61, 2.162, 11.231], [0.972, 7.408, 12.485], [6.075, 2.591, 8.264], [5.571, 11.73, 12.239], [0.061, 6.782, 3.893], [9.796, 4.397, 3.614], [5.886, 8.119, 10.002], [4.951, 1.21, 12.102], [2.3, 2.951, 4.089], [14.14, 12.966, 13.83], [2.611, 8.323, 8.884], [4.294, 12.304, 1.419], [8.648, 9.621, 13.003], [6.281, 4.809, 5.578], [8.057, 1.731, 0.188], [7.918, 12.49, 0.948], [9.231, 9.655, 6.006], [0.435, 5.621, 9.215], [1.667, 4.019, 12.733], [3.842, 13.837, 9.501], [11.361, 11.658, 8.428], [7.779, 5.939, 12.044], [13.321, 9.275, 1.039], [11.694, 1.167, 9.458], [12.489, 4.038, 6.609], [11.932, 0.24, 1.962], [13.779, 5.106, 0.84], [9.303, 5.674, 6.652], [10.847, 4.848, 9.829], [13.747, 1.1, 4.784], [3.048, 9.707, 13.786], [12.427, 9.949, 4.455], [3.389, 9.706, 3.403], [7.453, 11.407, 8.643], [0.51, 13.763, 7.723], [7.337, 7.481, 3.988], [9.782, 8.832, 9.685], [3.95, 6.092, 3.472], [11.252, 6.784, 13.207], [6.614, 11.902, 4.291]]}}, "notes_on_the_results": {"why_null": "Values of youngs_modulus_gpa, bulk_modulus_gpa and shear_modulus_gpa that aren't known to be sound are left out."}, "run_times": ["melt and quench on a learned NEP in LAMMPS, and an anneal on PET-MAD-S 1.6, 6 runs (98 to 102 atoms): 964 to 1,169 s each on 4 vCPUs (AMD EPYC).", "r²SCAN+rVV10 relaxation in our DFT code, 6 runs (98 to 102 atoms): 85 to 245 s each on 8 vCPUs (AMD EPYC).", "r²SCAN optical spectrum and HSE06 levels in our DFT code, 6 runs (98 to 102 atoms): 137 to 229 s each on 16 vCPUs (AMD EPYC, Intel Xeon)."]}